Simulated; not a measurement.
{"material": "amorphous AlN", "defect": "Hf in place of Al", "method": "These results are calculated by density functional theory, in the hybrid HSE06 unless a key names another functional. The film is modelled by 6 periodic cells, with no surface, which were chosen from 12 for a low energy and a wide gap. First the learned potential PET-MAD-S 1.6 quenched them from the melt at about 100 K/ps, with springs to keep hot anions from pairing. r²SCAN then aged each by keeping whichever of over 100 local disturbances lowered it, and r²SCAN+rVV10 relaxed it to zero stress. Plain r²SCAN then relaxed its atoms once more. Each site is a random Al atom of a cell. The film only relaxes about the defect, and isn't melted or annealed with it, so an impurity that was there during growth may be bonded otherwise. Our plane-wave PAW DFT code relaxed each charge at fixed volume and spin, first in r²SCAN (500 eV) from distorted starts and from the neighbouring charges' structures, and then in HSE06 (450 eV) from the best of those, at the k-point (¼, ¼, ¼), with Γ too for the band edges. Spin–orbit coupling and zero-point motion are left out. Charged cells have Kumagai and Oba's correction, and vertical levels that of Gake et al., both in our own code, with the film's dielectric constants from perturbation theory in r²SCAN, at Γ in one to three of its cells.", "known_error": "In our tests, mostly on vacancies, H and main-group guests in oxides and nitrides, a site's thermodynamic level in HSE06 moved by 0.05 eV in VASP at the same structures (root mean square), by 0.2 in a cell four times as large, and by 0.2 with 60% more starts, which moved a mean of six sites by 0.1. Most hardly moved, and a few by 1 eV or more. Those starts moved HSE06's vertical levels by 0.4 eV, and formation energies in both HSE06 and r²SCAN by 0.2, apart from two sites in Si₃N₄. Where we compared them, HSE06's gaps of such cells lay from about 1.5 eV under measured ones (SiO₂ and AlN) to about 1 over (Nb₂O₅), so whether a level near an edge is in a real film's gap isn't settled.", "check_against_measurements": "We found no measured level of an identified defect in an amorphous nitride. In HSE06, eleven vertical levels in amorphous oxides were 0.9 eV from measured absorption, photoemission and detrapping energies (root mean square), which misses our bar of 0.6, though an absorption also has the attraction that these leave out. The error in a change was 1.2 eV, against 2.1 for predicting none. HSE06's thermodynamic levels in two silicate glasses failed against redox potentials in melts: under 80% of pairs were in order, and changes were worse than predicting none. A melt compensates each charge and these cells don't, and the errors follow the defect's charge, by about 1 eV for each unit.", "definitions": "A level is the Fermi level at which two relaxed charges are equal in energy, whatever barrier lies between them. A vertical level keeps the atoms of its first charge, and has no attraction between electron and hole. Each method's edges are its own highest filled and lowest empty levels of the same cell with nothing added. They can be tail states, and they and the film's own traps can lie on the miscoordinated atoms that a fast quench leaves. U is the level at which a charge gains an electron less that at which it loses one. It is given only at sites where every carrier is on or beside the defect, and the spin on the Hf changes in both steps with no bond between anions made or broken, so its mean needn't be the difference of the mean levels. A carrier counts as spread if under about half of it lies in a sphere of 15 atoms' volume. So small a cell can't hold a shallow, hydrogen-like state. A state with no unpaired electron is spin-restricted. Each method has its own state of each charge, which is the lowest that it found, except that one with a spread carrier has to be 0.7 eV lower to count, and one with a carrier trapped elsewhere 0.5 eV. Charges that weren't tried can be lower, as the film itself can trap further carriers. A bond is any contact within 0.45 Å of the covalent radii's sum that no third atom bridges at over 80°. Formation energies have the Fermi level at the method's own valence edge, and exchange atoms with hcp Hf and fcc Al. They leave out what the glass itself gained, where undoing the defect shows a gain. If the Hf held all the change, its formal valence would be the charge plus 3.", "charges_tried": ["+1", "0", "−1"], "sites": 6, "levels": [{"charges": "+1/0", "above_valence_edge_in_hse06_ev": {"mean": 3.01, "standard_deviation": 0.27, "sites": 6}, "below_conduction_edge_in_hse06_ev": {"mean": 0.51, "standard_deviation": 0.34, "sites": 6}, "above_valence_edge_by_site_in_hse06_ev": [2.98, 3.38, 3.06, 2.55, 3.0, 3.09], "above_valence_edge_where_all_carriers_are_on_or_beside_the_defect_in_hse06_ev": {"mean": 3.0, "standard_deviation": 0.3, "sites": 5}, "above_valence_edge_in_r2scan_ev": {"mean": 2.37, "standard_deviation": 0.27, "sites": 6}, "notes_on_hse06": ["At 1 of the 6 sites a carrier lies mainly on the film's atoms beyond the defect's first neighbours at charge 0, in a trap that the film has anyway or that the defect made."]}, {"charges": "0/−1", "above_valence_edge_in_hse06_ev": {"mean": 3.03, "standard_deviation": 0.24, "sites": 6}, "below_conduction_edge_in_hse06_ev": {"mean": 0.49, "standard_deviation": 0.27, "sites": 6}, "above_valence_edge_by_site_in_hse06_ev": [2.99, 2.72, 2.83, 3.11, 3.11, 3.39], "above_valence_edge_where_all_carriers_are_on_or_beside_the_defect_in_hse06_ev": {"mean": 3.16, "standard_deviation": 0.21, "sites": 3}, "above_valence_edge_in_r2scan_ev": {"mean": 2.56, "standard_deviation": 0.3, "sites": 6}, "notes_on_hse06": ["At 2 of the 6 sites a carrier lies mainly on the film's atoms beyond the defect's first neighbours at charge −1, in a trap that the film has anyway or that the defect made.", "At 1 of the 6 sites a carrier lies mainly on the film's atoms beyond the defect's first neighbours at charge 0 and −1, in a trap that the film has anyway or that the defect made."]}, {"charges": "+1/−1", "above_valence_edge_in_hse06_ev": {"mean": 3.02, "standard_deviation": 0.14, "sites": 6}, "below_conduction_edge_in_hse06_ev": {"mean": 0.5, "standard_deviation": 0.22, "sites": 6}, "above_valence_edge_by_site_in_hse06_ev": [2.98, 3.05, 2.95, 2.83, 3.06, 3.24], "above_valence_edge_where_all_carriers_are_on_or_beside_the_defect_in_hse06_ev": {"mean": 3.02, "standard_deviation": 0.21, "sites": 3}, "above_valence_edge_in_r2scan_ev": {"mean": 2.47, "standard_deviation": 0.18, "sites": 6}, "notes_on_hse06": ["At 3 of the 6 sites a carrier lies mainly on the film's atoms beyond the defect's first neighbours at charge −1, in a trap that the film has anyway or that the defect made."]}], "vertical_levels": [{"from_charge": "0", "to_charge": "+1", "above_valence_edge_in_hse06_ev": {"mean": 1.85, "standard_deviation": 0.42, "sites": 5}, "below_conduction_edge_in_hse06_ev": {"mean": 1.68, "standard_deviation": 0.51, "sites": 5}, "above_valence_edge_by_site_in_hse06_ev": [1.68, 2.39, null, 1.25, 1.92, 2.03], "notes_on_hse06": ["At 1 of the 6 sites there is no value, as a carrier lay away from the defect, the orbital nearest the gap wasn't the defect's, the changed state wasn't found on it, or a calculation failed. The mean leaves such sites out."]}, {"from_charge": "0", "to_charge": "−1", "above_valence_edge_in_hse06_ev": {"mean": 3.99, "sites": 1}, "below_conduction_edge_in_hse06_ev": {"mean": -0.38, "sites": 1}, "above_valence_edge_by_site_in_hse06_ev": [null, null, null, 3.99, null, null], "notes_on_hse06": ["At 5 of the 6 sites there is no value, as a carrier lay away from the defect, the orbital nearest the gap wasn't the defect's, the changed state wasn't found on it, or a calculation failed. The mean leaves such sites out.", "At 1 of the 6 sites it lies within the conduction band."]}, {"from_charge": "−1", "to_charge": "0", "above_valence_edge_in_hse06_ev": {"mean": 2.29, "standard_deviation": 0.18, "sites": 2}, "below_conduction_edge_in_hse06_ev": {"mean": 1.25, "standard_deviation": 0.28, "sites": 2}, "above_valence_edge_by_site_in_hse06_ev": [null, null, null, 2.16, null, 2.42], "notes_on_hse06": ["At 4 of the 6 sites there is no value, as a carrier lay away from the defect, the orbital nearest the gap wasn't the defect's, the changed state wasn't found on it, or a calculation failed. The mean leaves such sites out."]}], "u_by_charge_in_hse06_ev": {"0": {"mean": 0.29, "standard_deviation": 0.27, "sites": 3}}, "states_in_hse06": [{"charge": "+1", "sites_where_it_is_the_lowest_of_the_charges_tried_somewhere_in_the_gap": 6, "sites_by_unpaired_electrons": {"0": 6}, "bonds_of_the_added_Hf": {"N": {"mean_number": 4.8, "mean_length_angstrom": 2.14}}, "formation_energy_in_r2scan_ev": {"mean": -1.02, "standard_deviation": 0.69, "sites": 6}}, {"charge": "0", "sites_by_where_its_carriers_lie": {"on or beside the defect": 5, "some trapped elsewhere in the film": 1}, "sites_where_it_is_the_lowest_of_the_charges_tried_somewhere_in_the_gap": 4, "sites_by_unpaired_electrons": {"1": 6}, "sites_by_element_with_most_spin": {"Hf": 4, "Al": 2}, "the_guests_spin_and_bonds_are_of": "the 5 of these sites with no carrier elsewhere", "spin_on_the_added_Hf_where_the_state_has_unpaired_electrons": {"mean": 0.35, "standard_deviation": 0.08, "sites": 5}, "bonds_of_the_added_Hf": {"N": {"mean_number": 4.4, "mean_length_angstrom": 2.12}, "Al": {"mean_number": 0.2, "mean_length_angstrom": 3.06}}, "formation_energy_in_r2scan_ev": {"mean": 1.35, "standard_deviation": 0.92, "sites": 6}}, {"charge": "−1", "sites_by_where_its_carriers_lie": {"on or beside the defect": 3, "some trapped elsewhere in the film": 3}, "sites_where_it_is_the_lowest_of_the_charges_tried_somewhere_in_the_gap": 6, "sites_by_unpaired_electrons": {"0": 6}, "the_guests_spin_and_bonds_are_of": "the 3 of these sites with no carrier elsewhere", "bonds_of_the_added_Hf": {"N": {"mean_number": 4.3, "mean_length_angstrom": 2.14}, "Al": {"mean_number": 0.3, "mean_length_angstrom": 2.85}}, "formation_energy_in_r2scan_ev": {"mean": 3.91, "standard_deviation": 0.89, "sites": 6}}], "film": {"cells": 6, "atoms_in_a_cell": {"Al": 54, "N": 54}, "atoms_of_all_its_cells_by_number_of_bonds_in_r2scan": {"Al": {"3": 6, "4": 301, "5": 17}, "N": {"3": 14, "4": 291, "5": 19}}, "density_in_r2scan_rvv10_g_per_cm3": 3.12, "static_dielectric_constant_in_r2scan": 9.81, "electronic_dielectric_constant_in_r2scan": 4.37, "gap_in_hse06_ev": 3.52, "gap_in_r2scan_ev": 2.77, "cells_found_to_trap_one_hole_stably_with_nothing_added_in_hse06": "6 of 6", "level_of_that_hole_above_valence_edge_in_hse06_ev": {"mean": 0.6, "standard_deviation": 0.09, "sites": 6}, "cells_found_to_trap_one_electron_stably_with_nothing_added_in_hse06": "5 of 6", "level_of_that_electron_above_valence_edge_in_hse06_ev": {"mean": 3.32, "standard_deviation": 0.23, "sites": 6}}, "run_times": ["a batch of r²SCAN relaxations in our DFT code, 73 runs (108 atoms): 9 to 443 s each on 16 vCPUs (AMD EPYC, Intel Xeon).", "a batch of r²SCAN single points in our DFT code, 6 runs (108 atoms): 7 to 10 s each on 16 vCPUs (AMD EPYC).", "a batch of HSE06 relaxations in our DFT code, 31 runs (108 atoms): 36 to 675 s each on 16 vCPUs (AMD EPYC).", "a batch of HSE06 single points in our DFT code, 11 runs (108 atoms): 16 to 201 s each on 16 vCPUs (AMD EPYC)."]}